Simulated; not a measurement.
{"material": "amorphous SiO₂/largely crystalline HfO₂ with an oxide layer of 75% La and 25% Sn", "family": "dipole layers between amorphous silica and largely crystalline hafnia", "design": {"dopant": "Sn", "codopant": "La", "share": 75}, "added_cations_1e14_per_cm2": {"La": 5.44, "Sn": 1.81}, "method": "Learned potentials made this structure. NEP89 quenched the two films, and PET-MAD relaxed them, and then, with every mass set to 25 u, melted the middle of the stack at 5000 K, held it at 3200 K for 4.5 ps, cooled it to 1400 K in 9 ps and then to 100 K, and relaxed it. r²SCAN at 500 eV (PAW, Γ point, dipole correction) then relaxed it for up to 12 steps, towards 0.12 eV/Å. Atoms tagged 0 stayed where the potentials put them, and those tagged 2 moved as one body. The undoped stacks' and crystalline oxides' values were calculated beforehand in the DFT code, with the same PAW files. A threshold shift is the vacuum step of a blank, which is the same stack with a layer of HfO₂, less this stack's.", "check_against_measurements": "This method missed its check: for six elements, differences between mean shifts were 0.32 V off, where 0.25 was allowed and predicting no change gives 0.44. That supports a large change's direction, and not its size. The other quantities are unchecked. No measured shift was compared for Sn.", "limits": "There is no silicon channel, gate metal or fixed charge, and the layer was put at the interface by hand. The potentials have no explicit long-range electrostatics. PET-MAD's energies favour large dipoles more than r²SCAN's do, so it probably exaggerates differences between layers. The slab's free faces can set its gap. The melt's height is fixed by an assumed volume for each oxide, which the added thickness mostly repeats.", "note": "This is one small glass. Its step scatters from glass to glass by 0.6 to 1.2 V, depending on the layer, so only the mean of many is a prediction. A state's shares are as the DFT code divides it among the atoms, and another division would give other shares.", "zero_of_the_shifts": "The blank only adds HfO₂ to HfO₂, which should shift nothing, yet its vacuum step lies 0.26 ± 0.05 V from that of the stack with no layer, for an unknown cause. So the zero of these shifts is unsure by about that much, and those from the blank were mostly more negative than the measured ones.", "threshold_shift_of_all_cells_V": {"mean": -0.511, "standard_error": 0.065, "cells": 123, "mean_from_the_stack_with_no_layer": -0.237}, "r2SCAN": {"vacuum_step_hafnia_less_silica_eV": -0.996, "slab_gap_eV": 3.835, "highest_filled_state_shares": {"Si": 0.0, "O": 0.96, "Hf": 0.04, "Sn": 0.0, "La": 0.0}, "lowest_empty_state_shares": {"Si": 0.07, "O": 0.56, "Hf": 0.06, "Sn": 0.27, "La": 0.04}, "threshold_shift_V": -1.026, "largest_force_left_eV_per_angstrom": 0.112, "dopants": {"La": {"effective_coordination_number": 5.49, "oxygen_bond_angstrom": 2.43, "share_of_its_oxygens_on_Si": 0.46, "share_of_its_oxygens_on_Hf": 0.58}, "Sn": {"effective_coordination_number": 4.69, "oxygen_bond_angstrom": 2.006, "share_of_its_oxygens_on_Si": 0.5, "share_of_its_oxygens_on_Hf": 0.4}}, "Si_O_Si_bridges": 41, "oxygens_on_one_Si": 14, "O_O_bonds": 0}, "structure_from_the_learned_potentials": {"cell_angstrom": [10.5, 10.5, 30.0], "elements": "Si O Si O Si O Si Si O O O Si O Si O O O Si O O O O Si O Si O O O O Si O O O O O O Si Si Si Si Si O O O O O Si O O O O O O O O O Si O O O Si Si O O O Si O Si O O Si Si O O Hf Hf O O Hf O Hf O O O O Hf Hf O Hf O Hf O O Hf O O O O O Hf O Hf O O O O Hf O O O O Hf O O Hf O O Hf Hf O O Hf O Hf Hf O Hf O O O Hf O O O Hf O O O O O O Hf Hf O O O Sn La La La La Sn O La O O O La O O O O O O O", "tags": "010100001111110111111101100110010010111010000111100000100001010011010010121221122121122112221112211121211111221211112211122212121221221222121222111111111111111111111", "positions_angstrom": [[3.743, 9.258, 7.577], [8.068, 3.897, 15.427], [0.996, 9.025, 6.735], [0.328, 1.839, 12.43], [5.669, 6.847, 7.743], [3.729, 0.395, 7.79], [1.188, 6.043, 6.416], [9.689, 3.949, 6.185], [9.758, 0.537, 16.16], [1.884, 8.228, 13.458], [6.942, 4.422, 13.278], [8.681, 0.882, 9.552], [1.821, 6.84, 10.252], [1.843, 5.253, 10.69], [6.398, 7.084, 9.168], [9.653, 4.545, 13.264], [4.782, 0.715, 13.165], [8.322, 4.844, 14.101], [0.412, 4.63, 10.179], [8.471, 9.825, 9.979], [8.438, 1.768, 13.625], [3.416, 1.867, 11.128], [3.985, 4.706, 6.537], [2.869, 2.685, 13.611], [3.323, 1.43, 12.694], [5.349, 4.508, 5.612], [6.988, 3.467, 7.445], [8.786, 1.704, 10.929], [2.28, 0.202, 12.975], [10.188, 5.199, 8.85], [9.614, 4.097, 7.812], [8.122, 7.677, 11.222], [8.946, 6.193, 9.135], [3.477, 3.138, 6.776], [1.846, 5.053, 12.326], [4.702, 2.614, 8.857], [5.177, 9.557, 12.894], [8.291, 0.228, 16.843], [4.144, 3.102, 10.316], [4.295, 1.884, 7.473], [6.102, 4.836, 11.919], [2.595, 9.152, 6.428], [4.532, 5.652, 7.788], [8.241, 4.316, 5.479], [0.747, 9.041, 8.346], [3.08, 4.341, 10.124], [8.091, 9.282, 11.469], [5.001, 5.908, 12.31], [9.196, 10.052, 12.429], [8.18, 1.117, 6.441], [0.695, 7.567, 6.069], [9.844, 1.242, 8.45], [0.072, 10.287, 6.247], [0.232, 5.026, 5.598], [1.497, 9.253, 10.906], [2.716, 5.594, 6.012], [6.854, 4.629, 6.294], [5.634, 1.477, 6.661], [7.288, 1.22, 8.852], [5.378, 3.506, 11.295], [9.772, 1.103, 6.799], [9.324, 1.243, 12.408], [5.046, 8.304, 7.24], [3.22, 8.6, 8.97], [7.224, 5.275, 10.849], [7.677, 6.602, 10.068], [6.85, 6.189, 6.804], [1.737, 8.368, 9.564], [0.929, 5.877, 8.027], [10.278, 2.436, 6.001], [2.359, 9.225, 12.281], [7.044, 1.832, 7.356], [2.221, 5.143, 15.568], [3.134, 3.121, 22.508], [9.544, 2.778, 16.346], [1.885, 6.613, 24.094], [5.988, 4.868, 24.518], [4.812, 9.816, 18.509], [5.468, 10.105, 20.375], [0.739, 4.864, 24.521], [1.886, 3.115, 24.094], [2.729, 1.33, 18.991], [8.383, 3.115, 22.509], [7.064, 0.938, 20.449], [3.361, 4.148, 18.109], [9.797, 8.363, 22.99], [7.135, 3.116, 24.095], [7.093, 6.648, 17.322], [0.765, 1.525, 19.396], [0.741, 8.364, 24.515], [4.548, 8.367, 22.99], [5.662, 10.117, 22.705], [4.03, 4.912, 20.85], [3.598, 3.091, 20.084], [1.478, 6.124, 18.972], [0.74, 1.366, 24.517], [8.382, 6.618, 22.508], [9.875, 1.131, 20.809], [2.234, 8.443, 19.724], [2.826, 6.075, 17.216], [3.182, 4.869, 24.466], [8.102, 6.689, 20.452], [0.411, 6.612, 22.705], [4.441, 1.295, 20.913], [9.348, 6.532, 18.839], [4.562, 8.344, 20.926], [8.593, 10.092, 20.302], [9.791, 8.373, 20.641], [0.413, 3.116, 22.704], [3.132, 10.115, 22.507], [0.713, 10.09, 18.609], [9.798, 4.864, 22.991], [4.337, 6.651, 18.599], [9.926, 4.759, 17.092], [2.806, 9.89, 18.204], [7.227, 9.944, 15.931], [8.432, 1.369, 24.466], [1.884, 10.114, 24.092], [0.429, 7.996, 18.874], [2.574, 0.231, 16.388], [10.208, 7.957, 16.844], [9.798, 1.366, 22.991], [5.99, 1.366, 24.52], [7.134, 6.616, 24.093], [7.315, 3.116, 20.456], [3.182, 8.366, 24.465], [3.387, 6.833, 20.307], [3.182, 1.367, 24.46], [8.762, 3.268, 19.184], [8.429, 4.867, 24.463], [4.548, 4.867, 22.991], [1.415, 3.359, 20.082], [8.433, 8.366, 24.466], [8.382, 10.117, 22.509], [10.437, 4.554, 19.171], [5.662, 3.116, 22.706], [3.133, 6.616, 22.508], [5.991, 8.368, 24.517], [7.132, 8.617, 20.358], [0.409, 10.115, 22.705], [5.586, 3.075, 19.401], [4.55, 1.366, 22.989], [7.136, 10.116, 24.096], [5.661, 6.618, 22.703], [5.091, 8.703, 14.248], [7.756, 1.788, 16.865], [8.934, 6.441, 16.675], [5.774, 4.608, 17.626], [6.487, 1.967, 14.727], [3.515, 6.433, 13.874], [2.732, 2.718, 16.262], [0.87, 3.531, 13.285], [6.954, 5.14, 20.278], [0.914, 9.489, 15.401], [8.472, 10.095, 18.323], [8.406, 6.355, 14.727], [4.495, 6.355, 16.04], [5.658, 8.324, 16.603], [5.016, 3.105, 15.995], [0.573, 2.804, 15.102], [6.606, 9.622, 12.104], [2.318, 8.133, 17.072], [9.644, 5.145, 20.905], [3.955, 9.006, 11.936], [0.432, 2.614, 17.817]]}, "structure_after_r2SCAN": {"cell_angstrom": [10.5, 10.5, 30.0], "elements": "Si O Si O Si O Si Si O O O Si O Si O O O Si O O O O Si O Si O O O O Si O O O O O O Si Si Si Si Si O O O O O Si O O O O O O O O O Si O O O Si Si O O O Si O Si O O Si Si O O Hf Hf O O Hf O Hf O O O O Hf Hf O Hf O Hf O O Hf O O O O O Hf O Hf O O O O Hf O O O O Hf O O Hf O O Hf Hf O O Hf O Hf Hf O Hf O O O Hf O O O Hf O O O O O O Hf Hf O O O Sn La La La La Sn O La O O O La O O O O O O O", "tags": "010100001111110111111101100110010010111010000111100000100001010011010010121221122121122112221112211121211111221211112211122212121221221222121222111111111111111111111", "positions_angstrom": [[3.743, 9.258, 7.577], [8.11, 4.069, 15.408], [0.996, 9.025, 6.735], [0.338, 1.876, 12.43], [5.669, 6.847, 7.743], [3.729, 0.395, 7.79], [1.188, 6.043, 6.416], [9.689, 3.949, 6.185], [9.926, 0.797, 15.992], [1.929, 8.302, 13.349], [6.928, 4.559, 13.264], [8.688, 0.886, 9.534], [1.801, 6.873, 10.24], [1.85, 5.284, 10.66], [6.398, 7.084, 9.168], [9.624, 4.635, 13.146], [4.8, 0.817, 13.044], [8.336, 4.972, 14.037], [0.425, 4.633, 10.171], [8.525, 9.825, 9.942], [8.423, 1.898, 13.515], [3.369, 1.932, 11.066], [3.985, 4.706, 6.537], [2.858, 2.756, 13.549], [3.324, 1.52, 12.635], [5.349, 4.508, 5.612], [6.988, 3.467, 7.445], [8.814, 1.741, 10.876], [2.305, 0.267, 12.91], [10.188, 5.199, 8.85], [9.614, 4.097, 7.812], [8.112, 7.7, 11.21], [8.946, 6.193, 9.135], [3.477, 3.138, 6.776], [1.867, 5.093, 12.288], [4.702, 2.614, 8.857], [5.197, 9.677, 12.76], [8.497, 0.376, 16.667], [4.14, 3.154, 10.292], [4.295, 1.884, 7.473], [6.117, 4.882, 11.868], [2.595, 9.152, 6.428], [4.532, 5.652, 7.788], [8.241, 4.316, 5.479], [0.747, 9.041, 8.346], [3.093, 4.401, 10.066], [8.115, 9.311, 11.431], [5.037, 6.014, 12.128], [9.193, 10.109, 12.401], [8.18, 1.117, 6.441], [0.695, 7.567, 6.069], [9.844, 1.242, 8.45], [0.072, 10.287, 6.247], [0.232, 5.026, 5.598], [1.487, 9.323, 10.848], [2.716, 5.594, 6.012], [6.854, 4.629, 6.294], [5.634, 1.477, 6.661], [7.288, 1.22, 8.852], [5.364, 3.545, 11.289], [9.772, 1.103, 6.799], [9.326, 1.299, 12.359], [5.046, 8.304, 7.24], [3.22, 8.6, 8.97], [7.268, 5.25, 10.803], [7.682, 6.609, 10.064], [6.85, 6.189, 6.804], [1.732, 8.387, 9.55], [0.929, 5.877, 8.027], [10.278, 2.436, 6.001], [2.39, 9.305, 12.185], [7.044, 1.832, 7.356], [2.414, 5.385, 15.449], [3.433, 3.462, 22.237], [9.595, 3.032, 16.412], [2.185, 6.954, 23.823], [6.288, 5.209, 24.247], [5.095, 10.121, 18.233], [5.754, 10.449, 20.091], [1.038, 5.205, 24.25], [2.185, 3.456, 23.823], [3.078, 1.647, 18.678], [8.683, 3.456, 22.237], [7.368, 1.264, 20.125], [3.645, 4.461, 17.903], [10.096, 8.704, 22.719], [7.435, 3.457, 23.824], [7.373, 6.884, 17.23], [1.156, 1.807, 19.25], [1.04, 8.705, 24.243], [4.847, 8.708, 22.719], [5.962, 10.458, 22.434], [4.338, 5.258, 20.588], [3.926, 3.45, 19.822], [1.745, 6.435, 18.74], [1.04, 1.707, 24.246], [8.682, 6.96, 22.236], [10.127, 1.504, 20.528], [2.509, 8.756, 19.456], [3.093, 6.333, 17.036], [3.481, 5.21, 24.195], [8.349, 7.016, 20.195], [0.711, 6.953, 22.434], [4.744, 1.627, 20.638], [9.645, 6.841, 18.624], [4.847, 8.692, 20.658], [8.872, 10.407, 20.063], [10.084, 8.695, 20.416], [0.713, 3.457, 22.433], [3.431, 10.456, 22.235], [1.011, 10.411, 18.369], [10.098, 5.205, 22.72], [4.624, 7.005, 18.349], [10.222, 5.067, 16.854], [3.094, 10.182, 17.911], [7.434, 10.103, 15.734], [8.732, 1.71, 24.195], [2.184, 10.455, 23.82], [0.686, 8.329, 18.645], [2.818, 0.523, 16.119], [10.479, 8.216, 16.598], [10.098, 1.707, 22.719], [6.289, 1.707, 24.248], [7.433, 6.958, 23.822], [7.633, 3.47, 20.153], [3.482, 8.707, 24.194], [3.689, 7.182, 20.061], [3.481, 1.709, 24.188], [8.888, 3.708, 18.677], [8.729, 5.208, 24.192], [4.847, 5.208, 22.72], [1.749, 3.682, 19.853], [8.732, 8.707, 24.195], [8.681, 10.458, 22.238], [10.749, 4.868, 18.922], [5.961, 3.457, 22.435], [3.432, 6.957, 22.236], [6.29, 8.71, 24.246], [7.416, 8.94, 20.163], [0.709, 10.456, 22.433], [5.907, 3.43, 19.152], [4.849, 1.707, 22.718], [7.435, 10.457, 23.824], [5.961, 6.959, 22.432], [5.148, 8.853, 14.128], [7.871, 1.894, 16.816], [9.185, 6.717, 16.484], [6.076, 4.78, 17.228], [6.544, 1.916, 14.683], [3.618, 6.574, 13.738], [2.848, 2.979, 16.13], [0.824, 3.615, 13.222], [7.235, 5.453, 20.186], [1.115, 9.786, 15.195], [8.76, 10.156, 18.093], [8.477, 6.502, 14.609], [4.774, 6.469, 15.827], [5.864, 8.465, 16.452], [5.133, 3.253, 15.762], [0.59, 3.079, 15.083], [6.62, 9.721, 11.978], [2.648, 8.42, 16.799], [9.911, 5.38, 20.633], [3.978, 9.108, 11.812], [0.634, 2.872, 17.736]]}, "run_times": ["melt and quench of 2 cells with the learned potential PET-MAD, 64 runs (165 atoms): 2,073 to 5,273 s each on 4 vCPUs (AMD EPYC, Intel Xeon).", "r²SCAN relaxation, 128 runs (165 atoms): 131 to 2,076 s each on 16 vCPUs (AMD EPYC, Intel Xeon).", "HSE06 single point, 4 runs (165 atoms): 405 to 463 s each on 16 vCPUs (AMD EPYC)."]}